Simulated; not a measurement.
{"formula": "Rb2CdNiCl6", "space_group": "R-3m", "property": "relaxed structure and formation energy", "method": {"name": "r²SCAN+U+rVV10 (U = 2.4 eV on Ni)", "program": "dft", "known_error": "On oxides and halides with a U in our tests, it missed measured formation enthalpies by 0.03 eV per atom and volumes by 2% on average. Its competing phases and elements may have used any of our builds. Put on one zero, their energies agreed within 0.13 meV per atom in nine of ten, but about one magnetic run in fifty ended in another state."}, "notes": ["A learned potential took the relaxation's first steps, and DFT finished it. No distortion of lower symmetry was looked for, except any that an order of spins or orbitals brings, so the crystal may be unstable against one.", "The hull is built from a list of measured and predicted phases of these elements, in the same method. Most of those were relaxed by a learned potential and then loosely by DFT, which in a few left the potential's cell as it was.", "The energies of the metals with a U, and of O₂, F₂ and Cl₂, each have a shift that is fitted to measured formation enthalpies.", "A label such as Rb1 counts that element's sites, in the structure's order.", "The formation energy is relative to bcc Rb, hcp Cd, Ni's fitted energy and Cl₂'s fitted energy.", "Our list of phases has no other structure of this formula, so none was compared.", "Its gap is called direct or indirect in the zone of the magnetic cell, which is twice as large as the crystal's primitive cell and folds its bands.", "In our tests on five chlorides and bromides, the gap in r²SCAN with a U was up to 1.5 eV too narrow.", "r²SCAN+U+rVV10 can choose the wrong magnetic order, or give one to a crystal that really has none."], "structure": {"cell": {"a": 7.063, "c": 35.708}, "sites": [["Rb", "6c", 0, 0, 0.1259], ["Rb", "6c", 0, 0, 0.2914], ["Cd", "6c", 0, 0, 0.413], ["Ni", "3a", 0, 0, 0], ["Ni", "3b", 0, 0, 0.5], ["Cl", "18h", 0.1623, 0.8377, 0.4604], ["Cl", "18h", 0.1595, 0.8405, 0.0391]], "relaxed_in": "r²SCAN+U+rVV10 (U = 2.4 eV on Ni)", "before_relaxation": {"source": "a calculated one from the Alexandria database", "space_group": "R-3m", "cell": {"a": 7.207, "c": 36.47}, "sites": [["Rb", "6c", 0, 0, 0.1248], ["Rb", "6c", 0, 0, 0.2942], ["Cd", "6c", 0, 0, 0.4122], ["Ni", "3a", 0, 0, 0], ["Ni", "3b", 0, 0, 0.5], ["Cl", "18h", 0.1575, 0.8425, 0.461], ["Cl", "18h", 0.158, 0.842, 0.0389]]}}, "values": {"formation_energy_eV_per_atom": -1.637, "energy_above_hull_meV_per_atom": 28, "band_gap_eV": 2.78, "gap_is_direct": false, "least_direct_gap_eV": 2.89, "density_g_per_cm3": 3.58, "volume_Å3_per_atom": 25.71, "magnetic_order": "antiferromagnetic", "kind_of_order_is_decided_in_this_method": true, "net_moment_μB_per_formula_unit": 0.0, "dimensions_of_bonding": 3, "is_polar": false, "nearest_neighbours_Å": {"Ni–Cl": 2.4, "Cd–Cl": 2.57, "Rb–Cl": 3.53}, "neighbours": {"Rb1 and Rb2": "12 Cl at 3.53 to 3.69 Å", "Cd": "6 Cl (3 at 2.57 and 3 at 2.61 Å) [CdCl₆ octahedron, angles 82 to 93°]", "Ni1": "6 Cl at 2.40 Å [NiCl₆ octahedron]", "Ni2": "6 Cl at 2.44 Å [NiCl₆ octahedron]", "Cl1 and Cl2": "1 Ni at 2.40 to 2.44 Å, 1 Cd at 2.57 to 2.61 Å (Ni–Cl–Cd 76 to 179°) and 4 Rb at 3.53 to 3.69 Å"}, "shortest_distances_of_other_pairs_Å": {"Cd–Ni": 3.11}, "lowest_mixture_of_other_formulas": [{"formula": "RbCdCl3", "space_group": "Pnma", "share_of_atoms": 0.5, "formation_energy_eV_per_atom": -1.762, "structure_is_from": "the Materials Project"}, {"formula": "RbNiCl3", "space_group": "P6_3/mmc", "share_of_atoms": 0.5, "formation_energy_eV_per_atom": -1.567, "structure_is_from": "the Materials Project"}], "energy_above_that_mixture_meV_per_atom": 28}, "notes_on_the_results": {"notes": ["Through its 6 Cl, Cd shares a face with 1 Ni, and corners with 3 Ni. Through its 6 Cl, Ni1 shares corners with 6 Cd. Through its 6 Cl, Ni2 shares faces with 2 Cd. That count leaves out Rb.", "Occupations of the d shells' natural orbitals, out of 1 for each spin, with U = 2.4 eV on Ni: Ni1, majority 1.00 × 3, 0.99 × 2 and minority 1.00 × 3, 0.17 × 2; Ni2, majority 1.00 × 5 and minority 1.00 × 3, 0.17 × 2."]}, "run_times": {"relaxation_and_ground_state": ["The learned potential PET-OMat, first guess at the structure, which DFT may not use (20 atoms): 8 s on 4 vCPUs (Intel Xeon).", "r²SCAN+U+rVV10 single point, 5 runs (20 atoms): from 11 s (16 k-points, light settings) to 28 s (32 k-points, spin-polarised, light settings) on 4 vCPUs (Intel Xeon), summing to 1.7 min.", "r²SCAN+U+rVV10 single point, 7 runs (spin-polarised): from 5 s (40 atoms, 8 k-points, light settings) to 2.1 min (40 atoms, 54 k-points) on 16 vCPUs, summing to 4.2 min.", "r²SCAN+U+rVV10 relaxation (20 atoms, 25 k-points, spin-polarised, 5 steps): 25 s on 16 vCPUs (Intel Xeon).", "r²SCAN+U+rVV10 single point with band energies, 2 runs (40 atoms, 54 k-points, spin-polarised): 67 s (bands at 57 k-points) and 1.8 min (bands at 37 k-points) on 16 vCPUs.", "Together these used 2.1 vCPU-hours."]}}